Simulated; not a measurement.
{"formula": "Tl2PbMnBr6", "space_group": "R-3", "property": "Bader charges", "method": {"name": "r²SCAN+U+rVV10 (U = 1.7 eV on Mn), with Bader's analysis of the density", "program": "our DFT code", "known_error": "In our tests on over 100 crystals, our DFT code's and VASP's mean charges of an element differed by 0.01 e in the median, and by about 0.3 e at most, in perchlorates, where our DFT code's match a calculation with all the electrons."}, "notes": ["A Bader charge is not an oxidation state: in a salt it's usually smaller, and in an alloy it also counts how the atoms share the space.", "Our own script averages the atoms' charges, and gives any maximum of the density on a bond between two like atoms of a non-metal or metalloid to those atoms.", "The values leave out spin–orbit coupling.", "The remaining notes are on the crystal's structure and ground state.", "In our tests on five chlorides and bromides, the gap in r²SCAN with a U was up to 1.5 eV too narrow.", "With spin–orbit coupling a gap in r²SCAN+U+rVV10 is usually too narrow, so it needn't be nearer the real one than the gap without.", "r²SCAN+U+rVV10 can choose the wrong magnetic order, or give one to a crystal that really has none."], "structure": {"cell": {"a": 7.922, "c": 18.203}, "sites": [["Tl", "6c", 0, 0, 0.2694], ["Pb", "3a", 0, 0, 0], ["Mn", "3b", 0, 0, 0.5], ["Br", "18f", 0.0286, 0.4274, 0.25]], "relaxed_in": "r²SCAN+U+rVV10 (U = 1.7 eV on Mn)", "starting_structure": "a calculated one from the Alexandria database"}, "values": {"mean_charges_e": {"Tl": 0.72, "Pb": 1.21, "Mn": 1.36, "Br": -0.67}, "mean_basin_volumes_Å3": {"Tl": 34.4, "Pb": 24.9, "Mn": 12.1, "Br": 37.3}}, "ground_state": {"method": "r²SCAN+U+rVV10", "program": "our DFT code", "energy_above_hull_meV_per_atom": 54, "magnetic_order": "antiferromagnetic"}, "run_times": {"this_property": ["Our DFT code, r²SCAN+U+rVV10 single point with Bader charges (20 atoms, 64 k-points, spin-polarised): 97 s on 16 vCPUs (Intel Xeon)."]}}